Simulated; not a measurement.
{"formula": "CoGeF6", "space_group": "R-3", "property": "relaxed structure and formation energy", "method": {"name": "r²SCAN+U (U = 2.3 eV on Co)", "program": "dft", "known_error": "On oxides and halides with a U in our tests, it missed measured formation enthalpies by 0.03 eV per atom and volumes by 1% on average. Its competing phases and elements may have used one too. Put on one zero, their energies agreed within 0.13 meV per atom in nine of ten, but about one magnetic run in fifty ended in another state."}, "notes": ["A learned potential took the relaxation's first steps, and DFT finished it. No distortion of lower symmetry was looked for, except any that an order of spins or orbitals brings, so the crystal may be unstable against one.", "The hull is built from a list of measured and predicted phases of these elements, in the same method. Most of those were relaxed by a learned potential and then loosely by DFT, which in a few left the potential's cell as it was.", "The energies of the metals with a U, and of O₂, F₂ and Cl₂, each have a shift that is fitted to measured formation enthalpies.", "In our tests on fluorides of Cr and Co, the method favoured the metal's higher valence by about 0.2 eV per metal atom, which bears on the energy above the hull.", "The formation energy is relative to Co's fitted energy, diamond Ge and F₂'s fitted energy.", "Our list of phases has no other structure of this formula, so none was compared.", "Its gap is called direct or indirect in the zone of the magnetic cell, which is twice as large as the crystal's primitive cell and folds its bands.", "In our tests on five chlorides and bromides, the gap in r²SCAN with a U was up to 1.5 eV too narrow. We have tested no fluoride, whose gap may be several eV too narrow.", "r²SCAN+U can choose the wrong magnetic order, or give one to a crystal that really has none."], "caution": "Some of these results are doubtful; see the notes after them.", "structure": {"cell": {"a": 4.989, "c": 13.224}, "sites": [["Co", "3a", 0, 0, 0], ["Ge", "3b", 0, 0, 0.5], ["F", "18f", 0.0256, 0.386, 0.2452]], "relaxed_in": "r²SCAN+U (U = 2.3 eV on Co)", "before_relaxation": {"source": "a calculated one, made by putting other elements into a structure from the Materials Project or the Crystallography Open Database and relaxing it with the learned potential PET-OMat", "space_group": "R-3", "cell": {"a": 5.117, "c": 13.446}, "sites": [["Co", "3a", 0, 0, 0], ["Ge", "3b", 0, 0, 0.5], ["F", "18f", 0.0226, 0.3963, 0.2452]]}}, "values": {"formation_energy_eV_per_atom": -2.576, "energy_above_hull_meV_per_atom": 0, "band_gap_eV": 4.11, "gap_is_direct": false, "least_direct_gap_eV": 4.13, "density_g_per_cm3": 4.29, "volume_Å3_per_atom": 11.88, "magnetic_order": "antiferromagnetic", "kind_of_order_is_decided_in_this_method": true, "net_moment_μB_per_formula_unit": 0.0, "dimensions_of_bonding": 3, "is_polar": false, "nearest_neighbours_Å": {"Ge–F": 1.8, "Co–F": 2.04}, "neighbours": {"Co": "6 F at 2.04 Å [CoF₆ octahedron]", "Ge": "6 F at 1.80 Å [GeF₆ octahedron]", "F": "1 Ge at 1.80 Å and 1 Co at 2.04 Å (Ge–F–Co 141°)"}, "shortest_distances_of_other_pairs_Å": {"Co–Ge": 3.63}, "lowest_mixture_of_other_formulas": [{"formula": "GeF4", "space_group": "Cmce", "share_of_atoms": 0.625, "formation_energy_eV_per_atom": -2.549, "structure_is_from": "our own calculations"}, {"formula": "CoF2", "space_group": "P4_2/mnm", "share_of_atoms": 0.375, "formation_energy_eV_per_atom": -2.363, "structure_is_from": "the Materials Project"}], "energy_above_that_mixture_meV_per_atom": -97}, "notes_on_the_results": {"notes": ["Through its 6 F, Co shares corners with 6 Ge. Through its 6 F, Ge shares corners with 6 Co.", "The GeF₄ in the mixture lies 4 meV per atom below a measured form, which is in space group I-43m (COD 1530188).", "The relaxed crystal is itself among the listed phases, one built by analogy with a form of CoSnF₆.", "Occupations of the d shells' natural orbitals, out of 1 for each spin, with U = 2.3 eV on Co: Co, majority 1.00 × 3, 0.99 × 2 and minority 1.00 × 2, 0.07 × 2, 0.03.", "The electrons with a U may settle in several states, and this is the lowest that a search found in this cell."]}, "run_times": {"relaxation_and_ground_state": ["r²SCAN+U single point, 11 runs: from 5 s (8 atoms, 98 k-points, light settings) to 17 s (8 atoms, 8×8×8 k-mesh, spin-polarised) on 4 vCPUs (AMD EPYC), summing to 94 s.", "r²SCAN+U single point, 3 runs (16 atoms, spin-polarised): from 8 s (64 k-points, light settings) to 8 s (256 k-points) on 16 vCPUs (AMD EPYC), summing to 24 s.", "r²SCAN+U search for the lowest filling of the orbitals, 2 runs (spin-polarised, light settings): 4 s (16 atoms, 16 k-points) and 14 s (8 atoms, 3×3×3 k-mesh) on 4 vCPUs (AMD EPYC).", "r²SCAN+U relaxation (8 atoms, 98 k-points, spin-polarised, 7 steps): 15 s on 4 vCPUs (AMD EPYC).", "r²SCAN+U single point with band energies, 2 runs (16 atoms, 256 k-points, spin-polarised): 11 s (bands at 43 k-points) and 12 s (bands at 78 k-points) on 16 vCPUs (AMD EPYC).", "Together these used 21 vCPU-minutes."]}}